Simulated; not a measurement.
{"series": "A surface atom desorbs with its end groups (the surface: bare GaSb(110); the earlier steps: 1 × HX on one Ga; what leaves with it: X; the atom: Ga)", "what_changes": "the halogen X", "about": "These values are gathered from the members' own records, and the series may have further members that aren't given here. A pair of members is compared in the methods that have both. The methods disagree on it if two put it in opposite orders, each by more than any stated margin, and it's otherwise too close to tell if one is within that margin. Signs are counted likewise. A percentage is null where the mean size is within the margin. Agreement between methods doesn't show that they're right.", "quantities": [{"quantity": "the largest rise on the whole way from the reactants to the products, any desorption included, in eV"}, {"quantity": "the reaction energy, in eV", "methods_and_checks": ["Plane-wave PAW DFT on slabs in the DFT code, with no zero-point terms. A learned potential proposed the structures, r²SCAN+rVV10 converged them, and any other method is a single point on those. This sort of step hasn't been checked against measurements. Where 17 saddles from the same search were set against experiments, mostly for small molecules on silicon and metals, r²SCAN+rVV10's energy from the gas was off by 0.38 eV on average (70% of their mean size), and too low in 16. RPBE has no dispersion term, so can put a state that dispersion binds, as it does a large adsorbed molecule, far too high. The methods' agreement is therefore also counted without it."], "agreement": {"margin": 0.03, "all methods but RPBE": {"on_each_pair's_order": {"agree": 3, "disagree": 0}}, "all methods": {"on_each_pair's_order": {"agree": 0, "disagree": 2, "too_close_to_tell": 1}}, "HSE06-D3(BJ) against r²SCAN+rVV10": {"on_each_pair's_order": {"agree": 3, "disagree": 0}, "mean_difference": 0.18, "mean_absolute_difference_as_percent_of_the_mean_size": 8.4}, "rev-vdW-DF2 against r²SCAN+rVV10": {"on_each_pair's_order": {"agree": 3, "disagree": 0}, "mean_difference": -0.657, "mean_absolute_difference_as_percent_of_the_mean_size": 30.5}, "RPBE against r²SCAN+rVV10": {"on_each_pair's_order": {"agree": 0, "disagree": 2, "too_close_to_tell": 1}, "mean_difference": -1.17, "mean_absolute_difference_as_percent_of_the_mean_size": 54.3}}}]}